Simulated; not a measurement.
{"title": "A matched pair for the selective deposition of Ru: Ru(EtCp)(dmpd), with no inhibitor, on Cu(111) and on SiOCH", "precursor": "Ru(EtCp)(dmpd) [(2,4-dimethylpentadienyl)(ethylcyclopentadienyl)ruthenium]", "co-reactant": "H₂ [hydrogen]", "series": ["Selective deposition: each precursor, with no inhibitor, on two surfaces. The first is bare Cu(111), and the second is methylated amorphous SiO₂ (a model of SiOCH), with 2.8 Si–CH₃ and 1.4 OH per nm²"], "method": "Plane-wave PAW DFT, on periodic slabs. Learned potentials quenched any glass and proposed the poses and paths, and r²SCAN+rVV10 refined the lowest, so it gives the structures, bond lengths and charges. The other functionals' energies are single points on those structures, with hybrids only where the slab has a gap. A lower pose or path may exist, and only a few sorts of first reaction were searched.", "known_errors": "Such calculations failed our test of whether they predict a measured selectivity. A kinetic rule, which we fixed beforehand, turned their energies into a call of growth on one surface, on the other, or with no selectivity. It was right for 22 of 50 published cases (44%), where always saying “no selectivity” is right for 25. Of the 25 selective cases it got 6 and had 3 backwards, and it called 9 of the other 25 selective. Where all the functionals agreed it was right for 19 of 38. On 24 further cases it got 11, as does that same guess. This tests the slabs, the energies and that rule together, and says nothing of any one energy's accuracy. The simpler comparisons of rates that are given here weren't tested themselves, and neither they nor the methods' agreement should be read as a forecast of whether or where a film grows. Each surface is one small, ideal patch, which is taken to stay as it is. A rate is that of the most reactive site that was found, however scarce, so a face with few such sites can seem as reactive as one with many. Steps, grain boundaries, dirt, later reactions, the precursor's decomposition in the gas and the growth of nuclei are left out, so a ratio of first steps' rates isn't a film's selectivity. This method's transition states missed our check against measurements: r²SCAN+rVV10 put 18 of 19, mostly of small molecules on silicon and metals, lower against the gas than experiments do, and was off by 0.38 eV on average (76% of their mean size, or 3.7 decades in a rate at 250 °C), and rev-vdW-DF2 by 0.30 eV (59%). A second check judged r²SCAN+rVV10's mean errors by pass marks that we fixed beforehand. Its measurements are mostly of small molecules, and its desorptions mostly of weakly bound ones, near 200 K. The 55 free-energy barriers to desorption from metals were 22% off, mostly too high, which passes, but is no better than guessing one value for all (rev-vdW-DF2 was 30% off, mostly too low, and misses). Without Au and Ag r²SCAN+rVV10's error is 32%, which would miss. The 31 on bare oxides and graphite were 18% off, which passes (rev-vdW-DF2 was 29% off, and misses). The 20 prefactors of desorption were 1.5 decades off, mostly too high, which only just passes, but is no better than guessing one value for all. The 16 free-energy barriers to a first reaction on metals were 26% off, mostly too low, which misses (rev-vdW-DF2 was 26% off, mostly too low, and misses). The 14 free-energy barriers to a layer's decomposition on metals were 51% off, mostly too high, which misses, and is no better than guessing one value for all (rev-vdW-DF2 was 50% off, and misses). The worst was four times too high, in a perfect layer that left its fragments no free site, and 3 more layers gave no value. The 10 chances that a precursor reacts at a collision were 4.2 decades off, too high in 8, which misses, and is no better than guessing one value for all (rev-vdW-DF2 was 4.0 decades off, too high in 8, and misses). About half of those references are our estimates from the dose that saturates a face, whereas the calculation is for its best site. The 12 chances that H₂ or CH₄ reacts at a collision with a metal were 1.6 decades off, too high in 12, which passes (rev-vdW-DF2 was 1.0 decades off, too high in 10, and passes). The 43 full layers' densities were 27% off, which misses. On metals the outcome was right for 42 of 43 molecules that react on heating, and 18 of 27 that leave whole, which misses. Another 5 of its slowest cases hadn't ended. No rate was checked for a precursor of Mo, Ru or Hf, on a native oxide, or for any precursor on a layer. The SiOCH slab may not be in its lowest form. ", "definitions": "Energies are electronic ones, in eV, with no zero-point term. A binding energy, a top and a reaction energy count from the surface and the molecule apart, and are negative where they lie lower. A reaction's top is its highest saddle, or what stands in for one, and its products may lie higher still. Its barrier is that top above the whole molecule's bound state, as it's given. No barrier was searched between that state and the gas or a path's start, so the desorption barrier is taken as the binding's size. A reaction's values are those of the site where its path was followed, and its product may lie lower at another. A table of the fastest reaction's rates takes each method's own fastest at each temperature. A star marks what is bound to the surface, and ·H a molecule or ligand that has taken up a hydrogen.", "rates": {"about": "Rates are by transition-state theory, from each named method's energies on r²SCAN+rVV10's structures, with a value for each temperature. The spread is the range of the methods' logarithms. rev-vdW-DF2 and optB88-vdW are close kin, so their agreement shows little. Gases are ideal, with their translation, rigid rotation, symmetry number and spin. Calculated vibrations are r²SCAN+rVV10's harmonic ones, of the whole molecule and of the surface's light atoms that it engages. A small imaginary one counts as real, and any under 50 cm⁻¹ is raised to that. Estimated vibrations come from a rule of ours, which turns a gas's rigid motions into soft vibrations and is fitted to calculated ones, so their prefactors are only typical ones. On 919 calculated states, most of them outside that fit, it misses the free energy's thermal part by 12% on average (about 13-fold in a rate at 280 °C), and by far more with bulky ligands, so it's shifted to match a like calculated state where there is one. Where H₂ meets a precursor's fragment, the estimate for a top or an added product is instead the median of the like calculated ones, which misses those by 7% on average. Every site is taken to cover 0.2 nm², to match the calculated one, to ignore its neighbours and to trap each molecule that strikes it while it's empty. Desorption follows from that by detailed balance. “At once” marks a constant over kT/h, about 10¹³ s⁻¹, where this theory fails and no spread is given. A reaction's rate is how fast an unreacted site is converted for good, if that were its only reaction. A product can fall back until its by-product leaves, or until a further step uses it up, which is assumed to take a second. Only the time that a site spends unreacted is counted, so a rate can exceed that step's. An H atom that splits off an arriving molecule on a metal is assumed not to return. The rate includes the wait for a molecule, so it can't exceed the collisions, and methods that all reach that limit may still differ on the barrier. Tunnelling, other conformers and a weakly bound molecule's free gliding are left out, so the spread isn't the whole error. These are single steps on an ideal face, and not rates of growth.", "celsius": [150, 250, 350], "pressures_Pa": {"precursor": 10, "co-reactant": 100}}, "surfaces": {"Cu(111)": {"is": "bare Cu(111)", "work_function_eV": {"r²SCAN+rVV10": 4.93}}, "SiOCH": {"is": "methylated amorphous SiO₂ (a model of SiOCH), with 2.8 Si–CH₃ and 1.4 OH per nm²", "note": "This is one patch of 1.5 nm² of one glass, whose sites differ from each other and from other patches'. It has strained small rings, and hollows about 5 Å deep. Its methyls are all on top, where a real low-k film also has them inside, and often pores.", "slab's_band_edges_from_the_vacuum_eV": {"r²SCAN+rVV10": {"highest_filled": -7.73, "lowest_empty": -1.43}, "HSE06-D3(BJ)": {"highest_filled": -8.57, "lowest_empty": -1.24}}}}, "precursor_on_the_clean_surfaces": {"Cu(111)": {"cell": "0.88 nm², 64 atoms before the gas, 4×4 k-points and 510 eV", "doubts": ["Some of these results are doubtful; see the notes after them."], "whole_molecule": {"shortest_distances_Å": {"its H to the face's Cu": 2.24}, "bader_charge_of_the_bound_molecule_e": -0.02, "binding_energy_eV": {"r²SCAN+rVV10": -1.16, "rev-vdW-DF2": -0.9, "optB88-vdW": -1.16, "spread": "0.26 eV (22%)"}, "vibrations": "calculated", "desorption": {"log10_prefactor_per_second_at_250_C": 17.4, "log10_rate_constant_per_second": {"r²SCAN+rVV10": [4.2, 6.8, 8.4], "rev-vdW-DF2": [7.2, 9.2, 10.5], "optB88-vdW": [4.2, 6.7, 8.4], "spread": [3.0, 2.5, 2.1]}}}, "fastest_reaction_by_r²SCAN+rVV10_at_250_C": {"equation": "Ru(EtCp)(dmpd) → C₁₄H₁₉Ru* + H*, by C–H scission", "doubts": ["Some of these results are doubtful; see the notes after them."], "sort": "scission of one of its C–H bonds", "lengths_at_its_top_Å": {"C–H, parting": 1.62}, "bader_charge_of_the_gas's_atoms_at_its_end_e": -0.64, "barrier_eV": {"r²SCAN+rVV10": 1.08, "rev-vdW-DF2": 1.23, "optB88-vdW": 1.34, "spread": "0.26 eV (24%)"}, "top_eV": {"r²SCAN+rVV10": -0.08, "rev-vdW-DF2": 0.33, "optB88-vdW": 0.19, "spread": "0.41 eV"}, "reaction_energy_eV": {"r²SCAN+rVV10": -1.04, "rev-vdW-DF2": -0.49, "optB88-vdW": -0.63, "spread": "0.55 eV (53%)"}, "vibrations": "calculated", "log10_prefactor_per_second_at_250_C": 12.5, "notes_on_the_results": {"doubts": ["By r²SCAN+rVV10 at 250 °C its H could return within a second, so its rate holds only if that H is carried off.", "On its path the molecule comes near its periodic image, so the values include that contact."]}}, "log10_rate_of_the_fastest_reaction_per_site_per_second": {"r²SCAN+rVV10": [1.3, 1.0, 0.7], "rev-vdW-DF2": [-3.3, -2.9, -2.6], "optB88-vdW": [-1.9, -1.5, -1.4], "spread": [4.6, 3.9, 3.3]}, "other_reactions": [{"equation": "Ru(EtCp)(dmpd) → Ru(dmpd)* + EtCp*", "doubts": ["Some of these results are doubtful; see the notes after them."], "r²SCAN+rVV10": {"top_eV": 0.02, "reaction_energy_eV": -0.92}, "notes_on_the_results": {"doubts": ["At 250 °C its product mostly falls back.", "One of its bonds parts where no saddle was located, so its saddle is that of another stage.", "On its path the molecule comes near its periodic image, so the values include that contact."]}}, {"equation": "Ru(EtCp)(dmpd) → Ru(EtCp)* + dmpd*", "doubts": ["Some of these results are doubtful; see the notes after them."], "r²SCAN+rVV10": {"top_eV": 0.22}, "notes_on_the_results": {"doubts": ["At 250 °C its product mostly falls back.", "A stretch of its way has no located saddle, and a higher one may lie there.", "One of its bonds parts where no saddle was located, so its saddle is that of another stage.", "On its path the molecule comes near its periodic image, so the values include that contact.", "Its reaction energy is that of a lower form of the product, to which no way was calculated."]}}], "notes_on_the_results": {"doubts": ["The bound molecule comes within 2.6 Å of its periodic image, so its energy includes that contact."]}}}, "co_reactant_on_the_clean_surface": {"Cu(111)": {"cell": "0.88 nm², 64 atoms before the gas, 4×4 k-points and 510 eV", "whole_molecule": {"shortest_distances_Å": {"its H to the face's Cu": 2.99}, "bader_charge_of_the_bound_molecule_e": -0.01, "binding_energy_eV": {"r²SCAN+rVV10": -0.04, "rev-vdW-DF2": -0.04, "optB88-vdW": -0.06, "spread": "0.02 eV"}, "vibrations": "calculated", "desorption": {"log10_prefactor_per_second_at_250_C": 11.4, "log10_rate_constant_per_second": {"r²SCAN+rVV10": [11.9, 11.8, 11.7], "rev-vdW-DF2": [12.0, 11.9, 11.8], "optB88-vdW": [11.8, 11.7, 11.6], "spread": [0.2, 0.2, 0.2]}}}, "fastest_reaction_by_r²SCAN+rVV10_at_250_C": {"equation": "H₂ → H* + H*", "doubts": ["Some of these results are doubtful; see the notes after them."], "sort": "scission of its H–H bond", "lengths_at_its_top_Å": {"H–H, parting": 0.91}, "bader_charge_of_the_gas's_atoms_at_its_end_e": -0.6, "barrier_eV": {"r²SCAN+rVV10": 0.37, "rev-vdW-DF2": 0.57, "optB88-vdW": 0.68, "spread": "0.31 eV (84%)"}, "top_eV": {"r²SCAN+rVV10": 0.33, "rev-vdW-DF2": 0.53, "optB88-vdW": 0.62, "spread": "0.29 eV (88%)"}, "reaction_energy_eV": {"r²SCAN+rVV10": -0.73, "rev-vdW-DF2": -0.38, "optB88-vdW": -0.28, "spread": "0.45 eV (62%)"}, "vibrations": "calculated", "log10_prefactor_per_second_at_250_C": 9.6, "notes_on_the_results": {"doubts": ["By r²SCAN+rVV10 at 250 °C its H could return within a second, so its rate holds only if that H is carried off.", "Its reaction energy is that of a lower form of the product, to which no way was calculated."]}}, "log10_rate_of_the_fastest_reaction_per_site_per_second": {"r²SCAN+rVV10": [0.7, 1.4, 1.8], "rev-vdW-DF2": [-1.7, -0.6, 0.2], "optB88-vdW": [-2.8, -1.5, -0.6], "spread": [3.5, 2.9, 2.4]}}}, "co_reactant_on_what_the_precursor_leaves_at_250_C": {"SiOCH": {"the_fragment": "It's the product of O–H* + Ru(EtCp)(dmpd) → O–Ru(EtCp)* + Hdmpd. The fragment is taken as given. By r²SCAN+rVV10 at 250 °C and 10 Pa it forms at 10^-6.9 s⁻¹ for each site. That first reaction has doubts of its own. An atom that is called the face's may be the fragment's.", "cell": "1.45 nm², 125 atoms before the gas, 1×1 k-points and 540 eV", "doubts": ["Some of these results are doubtful; see the notes after them."], "whole_molecule": {"shortest_distances_Å": {"its H to the face's Ru": 1.72}, "its_most_stretched_bond": "H–H, by 16%", "bader_charge_of_the_bound_molecule_e": -0.03, "binding_energy_eV": {"r²SCAN+rVV10": -0.52, "rev-vdW-DF2": -0.42, "optB88-vdW": -0.38, "HSE06-D3(BJ)": -0.53, "ωB97M-V": -0.47, "spread": "0.15 eV (29%)"}, "vibrations": "calculated", "desorption": {"log10_prefactor_per_second_at_250_C": 15.3, "log10_rate_constant_per_second": {"r²SCAN+rVV10": [10.3, 11.3, 11.9], "rev-vdW-DF2": [11.5, 12.2, 12.7], "optB88-vdW": [12.0, 12.6, 13.1], "HSE06-D3(BJ)": [10.1, 11.1, 11.8], "ωB97M-V": [10.9, 11.7, 12.3], "spread": [1.9, 1.5, 1.3]}}}, "fastest_reaction_by_r²SCAN+rVV10_at_250_C": {"equation": "Ru(EtCp)* + H₂ → RuH* + EtCpH", "doubts": ["Some of these results are doubtful; see the notes after them."], "sort": "transfer of its hydrogen to the fragment's EtCp", "lengths_at_its_top_Å": {"H–H, parting": 1.78, "H–C, forming": 1.36, "Ru–H, forming": 1.59}, "reaction_energy_with_the_by_product_in_the_gas_eV": {"r²SCAN+rVV10": 3.7, "rev-vdW-DF2": 3.86, "optB88-vdW": 3.94, "HSE06-D3(BJ)": 3.78, "ωB97M-V": 3.56, "spread": "0.38 eV (10%)"}, "the_same_with_the_product_settled_to_a_lower_form_which_the_rates_do_not_use_eV": {"r²SCAN+rVV10": 2.91, "rev-vdW-DF2": 3.27, "optB88-vdW": 3.31, "HSE06-D3(BJ)": 2.78, "ωB97M-V": 2.87, "spread": "0.53 eV (18%)"}, "desorption_barrier_of_the_by_product_eV": {"r²SCAN+rVV10": 3.79, "rev-vdW-DF2": 3.89, "optB88-vdW": 3.96, "HSE06-D3(BJ)": 3.79, "ωB97M-V": 3.38, "spread": "0.58 eV (15%)"}, "vibrations": "calculated and estimated", "log10_prefactor_per_second_at_250_C": 12.9, "notes_on_the_results": {"doubts": ["A constrained structure stands in for its transition state, so its rate is rough. By r²SCAN+rVV10 at 250 °C its product mostly falls back, so its rate rests on the assumed further step, and would be higher if that is quicker."]}}, "log10_rate_of_the_fastest_reaction_per_site_per_second": {"r²SCAN+rVV10": [-10.6, -10.5, -10.4], "rev-vdW-DF2": [-11.3, -11.0, -10.9], "optB88-vdW": [-11.4, -11.2, -11.0], "HSE06-D3(BJ)": [-11.6, -11.3, -11.0], "ωB97M-V": [-13.0, -12.3, -11.9], "spread": [2.4, 1.8, 1.5]}, "other_reactions": [{"equation": "Ru(EtCp)* + H₂ → RuH(EtCp)* + H*, with that H on an atom that held the fragment", "doubts": ["Some of these results are doubtful; see the notes after them."], "r²SCAN+rVV10": {"reaction_energy_eV": 0.22}, "notes_on_the_results": {"doubts": ["At 250 °C its product mostly falls back.", "Its reaction energy is that of a lower form of the product, to which no way was calculated."]}}], "notes_on_the_results": {"doubts": ["D3's coefficients for Ru switch near these structures, by a step of about 0.12 eV for each such atom, so HSE06-D3(BJ)'s values are less sure."]}}}, "comparison": {"about": "These are calculated steps on ideal slabs, and no forecast of whether or where a film grows, even where the methods agree. A rule that we built on such steps called 22 of 50 published cases of selective deposition rightly (44%), where always saying “no selectivity” gets 25. What follows comes from the same states as the rates above. The precursor's uptake is how often an empty site gains it for at least a second. Where the bound molecule stays that long, every collision is assumed to count, less any that a calculated saddle before that state turns back. Otherwise it's the collisions times the chance of its likeliest reaction that leaves its central atom there. It has a range where a product can fall back or carry that atom off, or where the whole molecule, if it ignored its neighbours, would fill most sites but leaves within a second, as the further step that uses that state up takes a second or no time. Where r²SCAN+rVV10 has a by-product leave within that second, its calculated exit is the further step, and gives no range.", "log10_of_the_precursor's_uptake_on_Cu(111)_over_that_on_SiOCH": {"r²SCAN+rVV10": ["8.6 to 10.1", 7.9, 6.2], "rev-vdW-DF2": ["4.3 to 5.8", 3.9, 3.1], "optB88-vdW": ["1.7 to 3.2", 2.1, 1.4], "spread": [6.9, 5.8, 4.8]}, "at_250_C": "By r²SCAN+rVV10, on Cu(111) the precursor is taken up by reacting (Ru(EtCp)(dmpd) → C₁₄H₁₉Ru* + H*, by C–H scission), at about 10^1 s⁻¹. On Cu(111) that holds only if the H that it loses doesn't return. On SiOCH the precursor is taken up by reacting (O–H* + Ru(EtCp)(dmpd) → O–Ru(EtCp)* + Hdmpd), at about 10^-7 s⁻¹. On SiOCH that reaction may have an easier way than the one that is given, so the rate may be too low. Its calculated uptake is at least tenfold faster on Cu(111) by all 3 methods."}, "run_times": {"about": "Measured hours of all the calculations that this pair draws on, most of which other records share. A card is a GPU.", "programs": ["dft", "dft", "PET-MAD-S 1.6.0", "dft-python", "simple-dftd3 1.7"], "r²SCAN+rVV10": {"core_hours": 1750.94, "card_hours": 0.28}, "rev-vdW-DF2": {"core_hours": 56.44}, "optB88-vdW": {"core_hours": 86.33}, "HSE06-D3(BJ)": {"core_hours": 24.91, "card_hours": 0.07}, "ωB97M-V": {"core_hours": 99.06, "card_hours": 0.19}, "searches, and other runs": {"core_hours": 294.55, "card_hours": 0.16}}}